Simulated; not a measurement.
{"formula": "Y4Te7", "space_group": "P-42m", "property": "Bader charges", "method": {"name": "r²SCAN+rVV10, with Bader's analysis of the density", "program": "our DFT code", "known_error": "In our tests on over 100 crystals, our DFT code's and VASP's mean charges of an element differed by 0.01 e in the median, and by about 0.3 e at most, in perchlorates, where our DFT code's match a calculation with all the electrons."}, "notes": ["Sites are numbered by element in the order of the structure's list, and are given only where an element's atoms differ by 0.05 e or more.", "A Bader charge is not an oxidation state: in a salt it's usually smaller, and in an alloy it also counts how the atoms share the space.", "Our own script averages the atoms' charges, and gives any maximum of the density on a bond between two like atoms of a non-metal or metalloid to those atoms.", "Electrons between the atoms, as in an electride, count as an atom's unless the density has a maximum there.", "The values leave out spin–orbit coupling."], "structure": {"cell": {"a": 6.096, "c": 8.865}, "sites": [["Y", "4n", 0.2457, 0.2457, 0.2702], ["Te", "1a", 0, 0, 0], ["Te", "2e", 0.5, 0, 0], ["Te", "4n", 0.2532, 0.2532, 0.6306]], "relaxed_in": "r²SCAN+rVV10", "starting_structure": "a calculated one, made by putting other elements into a structure from the Materials Project or the Crystallography Open Database and relaxing it with the learned potential PET-OMat"}, "values": {"mean_charges_e": {"Y": 1.81, "Te": -1.04}, "charges_of_unlike_sites_e": {"Te1": -0.56, "Te2": -0.87, "Te3": -1.24}, "mean_basin_volumes_Å3": {"Y": 16.7, "Te": 37.5}}, "ground_state": {"method": "r²SCAN+rVV10", "program": "our DFT code", "energy_above_hull_meV_per_atom": 38, "magnetic_order": "none"}, "run_times": {"this_property": ["Our DFT code, r²SCAN+rVV10 single point with Bader charges (11 atoms, 256 k-points): 62 s on 4 vCPUs (AMD EPYC)."]}}